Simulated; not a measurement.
{"formula": "LaMgPd2Ge2", "space_group": "P-3m1", "property": "Bader charges", "method": {"name": "r²SCAN, with Bader's analysis of the density", "program": "our DFT code", "known_error": "In our tests on over 100 crystals, our DFT code's and VASP's mean charges of an element differed by 0.01 e in the median, and by about 0.3 e at most, in perchlorates, where our DFT code's match a calculation with all the electrons."}, "notes": ["A Bader charge is not an oxidation state: in a salt it's usually smaller, and in an alloy it also counts how the atoms share the space.", "Our own script averages the atoms' charges, and gives any maximum of the density on a bond between two like atoms of a non-metal or metalloid to those atoms.", "Electrons between the atoms, as in an electride, count as an atom's unless the density has a maximum there."], "structure": {"cell": {"a": 4.353, "c": 7.126}, "sites": [["La", "1a", 0, 0, 0], ["Mg", "1b", 0, 0, 0.5], ["Pd", "2d", "1/3", "2/3", 0.3392], ["Ge", "2d", "1/3", "2/3", 0.7213]], "relaxed_in": "r²SCAN", "starting_structure": "a calculated one from the Alexandria database"}, "values": {"mean_charges_e": {"La": 1.57, "Mg": 1.61, "Pd": -1.03, "Ge": -0.56}, "mean_basin_volumes_Å3": {"La": 22.9, "Mg": 5.6, "Pd": 22.6, "Ge": 21.6}}, "ground_state": {"method": "r²SCAN", "program": "our DFT code", "energy_above_hull_meV_per_atom": 13, "magnetic_order": "none"}, "run_times": {"this_property": ["Our DFT code, r²SCAN single point with Bader charges (6 atoms, 972 k-points): 22 s on 4 vCPUs (AMD EPYC)."]}}